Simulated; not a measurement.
{"formula": "Bi2O3", "space_group": "R-3c", "property": "spin–orbit splittings at the band edges", "method": {"name": "r²SCAN with spin–orbit coupling", "program": "dft", "known_error": "In our tests on 11 semiconductors with no atom heavier than tellurium, r²SCAN's split-off energies were typically 5% under the measured ones (in Carrier and Wei, arXiv:cond-mat/0403409), while its gaps are usually too narrow, and its spin splittings have had only one test against measurement (Sakano et al., arXiv:1205.3005)."}, "notes": ["The bands, and so the gap, were made self-consistent with spin–orbit coupling, with no atom moved.", "The crystal has an inversion, which with time reversal keeps every level twofold, so no band's spins are split.", "Coordinates of k are in the reciprocal axes of the conventional cell.", "The remaining notes are on the crystal's structure and ground state.", "With spin–orbit coupling a gap in r²SCAN is usually too narrow, so it needn't be nearer the real one than the gap without."], "structure": {"cell": {"a": 6.368, "c": 13.802}, "sites": [["Bi", "12c", 0, 0, 0.1352], ["O", "18e", 0.2495, 0, 0.25]], "relaxed_in": "r²SCAN", "starting_structure": "a calculated one from the Alexandria database"}, "values": {"r²SCAN_gap_without_the_coupling_eV": 2.6, "r²SCAN_gap_with_the_coupling_eV": 2.32, "valence_top_at": "Γ", "conduction_bottom_at": "near k = (0.06, 0.56, 0.38)", "valence_spin_splitting_meV": 0, "valence_spin_splitting_coefficient_α_eV_Å": 0, "conduction_spin_splitting_meV": 0, "conduction_spin_splitting_coefficient_α_eV_Å": 0}, "measured": ["Measured on Bi2O3 (α): band gap 2.85 eV (indirect).", "Measured on Bi2O3 (β): band gap 2.75 eV (powder, particles about 150 nm).", "Measured on Bi2O3 (phase not stated): band gap 2.8 eV (n-type electrode)."], "ground_state": {"method": "r²SCAN", "program": "dft", "energy_above_hull_meV_per_atom": 44, "magnetic_order": "none"}, "notes_on_the_results": {"notes": ["Without the coupling, neither edge is a threefold level that lies clear of the other bands, so no split-off energy is given.", "The remaining notes are on the crystal's structure and ground state.", "The crystal lies 44 meV per atom above another structure of this formula, a measured one (COD 1526458) in space group P2_1/c.", "Without spin–orbit coupling, a wide gap in r²SCAN of an oxide of Bi is typically within about 10% of the measured edge of absorption."]}, "run_times": {"this_property": ["r²SCAN+SOC single point with band energies (10 atoms, 4×4×4 k-mesh, with a search for the band edges over many further k-points): 12 s on 16 vCPUs (AMD EPYC)."]}}